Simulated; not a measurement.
{"property": "core-level binding energies and their shifts (XPS)", "surface": "bare TiN(100)", "species": "MoO2Cl2 (dichlorodioxomolybdenum), adsorbed whole. 2 of its O are each bonded to 1 Ti of the surface; its Mo is bonded to 1 N of the surface; 2 of its Cl are each bonded to 1 Ti of the surface.", "structure_from": "r²SCAN+rVV10 in our DFT code relaxed it, after a search with a learned potential. It's the lowest structure found in which the adsorbate stays whole, and its reactions, which may lead lower, weren't searched for. In that functional it lies at -4.87 eV from the clean slab and the free adsorbate.", "series": ["Core levels after adsorption of compounds of Mo on bare TiN(100), changing the ligands", "Core levels after adsorption of MoO2Cl2 on the bare (100) faces of cubic nitrides and carbides, changing the compound", "Core levels after adsorption of MoO2Cl2 on the metals, nitrides and oxides that meet in selective deposition, changing the surface"], "slab": "The slab was cut from the bulk crystal, with 4 atomic layers. The lowest 2 are held at the bulk's places. Here its cell has 52 Ti, 52 N, Mo, 2 O and 2 Cl in all, on 1.16 nm², which makes 0.86 of the added species per nm².", "definition": "A binding energy is the energy that takes one electron out of that atom's core shell, with the other electrons relaxed and the nuclei held, as in the main line of an X-ray photoelectron spectrum (XPS). It counts from the Fermi level. For a shift from a gas, the clean face's work function is added. A shift is this line less the other, so that a positive one is a higher binding energy. Its initial-state part is the change in the depth of the shell's Kohn–Sham level without a hole, and its final-state part is the rest, which is negative where the hole is better screened. Satellites, multiplets and vibrations are left out.", "method": "Plane-wave PAW DFT in VASP 6.6.1, in r²SCAN, RPBE and PBEsol, all on that one structure, with a cutoff of 450 eV, real-space projectors, Gaussian smearing of 0.15 eV, a Γ-centred 3×3 mesh, and the Coulomb kernel cut off across the vacuum. The PAW files are Ti_sv, N_GW, Mo_sv, O and Cl_GW. Each energy is the difference of two self-consistent total energies, with and without the hole (ΔSCF). The hole is spherical and has no spin, and the rest of the core is frozen. The runs have no spin. The electron goes to the Fermi level. Our own classical correction, for a charge and its mirror image with the calculated dipole, takes out the repulsion of the hole's periodic images. Charges are Bader's, from critic2, and count the hole's own. They're only a rough guide to a shift, since a hole makes its atom's basin swell, and the border between two atoms of one element moves easily. So a species' gain of Bader electrons overstates what the hole draws from the slab, most of all where its atom is bonded to the surface. A bond here is a distance within about 0.4 Å of the sum of two covalent radii.", "scale": "The calculation gives only differences, so each functional is made to match one measured line of each element, which no shift depends on: Mo 3d5/2 at 227.9 eV from the Fermi level in molybdenum (as given by the X-Ray Data Booklet); Cl 2p3/2 at 207.39 eV in HCl gas (as given by Beach, 1985); O 1s at 539.9 eV in H2O gas (as given by Ozaki et al., 2016); Ti 2p3/2 at 453.8 eV from the Fermi level in titanium (as given by the X-Ray Data Booklet); N 1s at 405.52 eV in NH3 gas (as given by Jana and Herbert, 2023).", "known_errors": "Our lab check was on faces of metals, clean and with atoms or small molecules. r²SCAN missed 19 measured shifts of the substrate's own top atoms by 0.07 eV on average, or 20% of their mean size (RPBE by 0.06 eV and PBEsol by 0.06 eV), and by 0.1 at most, and had the right sign in 15 of the 15 of 0.2 eV or more. It missed 34 binding energies by 0.20 eV on average, or 0.05% (RPBE by 0.26 eV and PBEsol by 0.27 eV), and by 0.7 at most. In a change of those from one species or surface to another it missed by 0.29 eV, or 23% of the changes' mean size. That met our own marks. It had no case like this one, with such a species on this sort of substrate, so these values' errors may be larger. A transition metal's own line in a compound is less sure: r²SCAN missed 6 measured shifts of Ti, Cr, Fe and Co between gases by 0.45 eV on average, or 18% (HSE06 by 0.30 eV). The scale of Mo and Ti is set in a metallic crystal, and carries over to other materials less well. On such scales r²SCAN's binding energies of gases were off from measurements by -0.1 to +0.1 eV for Sn, -1.2 to -0.3 eV for Ti, -1.1 to -0.3 eV for Cr, +0.3 to +0.4 eV for Fe and +0.2 to +0.9 eV for Co (at most 0.3%), and no other element was tested. A distance between such a line and another element's has that error too, and shifts between like compounds should be surer. On the molecules by which we chose the PAW files, r²SCAN's shifts differed on average from those of all-electron PySCF, whose whole core relaxes, by 0.17 eV for Mo (3%; 4 molecules; 0.04 eV in the final-state part alone), 0.09 eV for Cl (3%; 7 molecules; 0.03 eV in the final-state part alone), 0.03 eV for O (2%; 8 molecules; 0.05 eV in the final-state part alone), 0.09 eV for Ti (3%; 3 molecules; 0.10 eV in the final-state part alone) and 0.04 eV for N (1%; 8 molecules; 0.02 eV in the final-state part alone). In tests on Al, Cu or Ru, a line moved by 0.02 eV on average and 0.07 at most with the holes twice as far apart, at the same coverage (6 holes, in PBEsol); by 0.01 eV on average and 0.02 at most with a finer k-mesh (6 holes, in PBEsol); by 0.04 eV on average and 0.14 at most with a cutoff of 600 eV and exact projectors (6 holes, in r²SCAN). At the top of a tall species the holes' distance moved one by 0.11 eV. No thicker slab of a metal was tested. No shift of a surface species from a free molecule was checked against measurements, and such a one also has the error of the face's vacuum level. The lines are for this coverage, and include the field of the species in the other cells. In three PBEsol tests outside metals, a quarter of the coverage moved a line by 0.14 to 0.37 eV, or 14 to 27% of the species' change to the vacuum level. A line also depends on its structure: bonds 0.02 Å shorter moved one molecule's Hf 4f by 0.22 eV.", "substrate": {"about": "Its own lines are of a hole in a supercell of 128 atoms of the bulk crystal, at the slab's calculated lattice. The scales' crystals have lattices of their own, so even a pure metal's line can differ a little from the one that sets its scale.", "binding_energy_eV": {"Ti 2p3/2": {"r²SCAN": 454.73, "RPBE": 454.75, "PBEsol": 454.76}, "N 1s": {"r²SCAN": 397.22, "RPBE": 397.22, "PBEsol": 397.43}}, "clean_face's_work_function_eV": {"r²SCAN": 2.71, "RPBE": 2.63, "PBEsol": 2.91}, "work_function_with_the_species_in_r²SCAN_eV": 4.08}, "lines": [{"line": "Mo 3d5/2", "atom": "Mo1", "which_is": "Mo in MoO2Cl2, bonded to 2 O and 2 Cl, and to N of the surface", "atoms_like_it_with_itself": 1, "bond_lengths_ang": {"O": [1.86, 1.86], "Cl": [2.54, 2.54], "surface N": [2.02]}, "height_over_the_clean_face's_outermost_heavy_atom_ang": 1.9, "binding_energy_eV": {"r²SCAN": 229.16, "RPBE": 229.1, "PBEsol": 229.11}, "shifts": [{"from": "free MoO2Cl2's Mo bonded to 2 O and 2 Cl", "eV": {"r²SCAN": -7.75, "RPBE": -7.42, "PBEsol": -7.12}, "initial-state_part_in_r²SCAN_eV": -3.69, "final-state_part_in_r²SCAN_eV": -4.06}], "in_r²SCAN": {"bader_charge_without_and_with_the_hole_e": [1.8, 1.4], "species'_gain_of_bader_electrons_with_the_hole": 1.2, "correction_for_the_hole's_images_already_included_eV": 0.0}}, {"line": "Cl 2p3/2", "atom": "Cl2", "which_is": "Cl in MoO2Cl2, bonded to Mo, and to Ti of the surface", "atoms_like_it_with_itself": 2, "bond_lengths_ang": {"Mo": [2.54], "surface Ti": [2.46]}, "height_over_the_clean_face's_outermost_heavy_atom_ang": 2.5, "binding_energy_eV": {"r²SCAN": 198.96, "RPBE": 198.93, "PBEsol": 198.95}, "shifts": [{"from": "free MoO2Cl2's Cl bonded to Mo", "eV": {"r²SCAN": -4.88, "RPBE": -4.87, "PBEsol": -4.72}, "initial-state_part_in_r²SCAN_eV": -2.64, "final-state_part_in_r²SCAN_eV": -2.24}], "in_r²SCAN": {"bader_charge_without_and_with_the_hole_e": [-0.67, -0.04], "species'_gain_of_bader_electrons_with_the_hole": 0.61, "correction_for_the_hole's_images_already_included_eV": -0.03}}, {"line": "O 1s", "atom": "O3", "which_is": "O in MoO2Cl2, bonded to Mo, and to Ti of the surface", "atoms_like_it_with_itself": 2, "bond_lengths_ang": {"Mo": [1.86], "surface Ti": [1.92]}, "height_over_the_clean_face's_outermost_heavy_atom_ang": 2.0, "binding_energy_eV": {"r²SCAN": 529.84, "RPBE": 529.85, "PBEsol": 530.02}, "shifts": [{"from": "free MoO2Cl2's O bonded to Mo", "eV": {"r²SCAN": -5.84, "RPBE": -5.77, "PBEsol": -5.54}, "initial-state_part_in_r²SCAN_eV": -2.96, "final-state_part_in_r²SCAN_eV": -2.88}], "in_r²SCAN": {"bader_charge_without_and_with_the_hole_e": [-1.02, -0.71], "species'_gain_of_bader_electrons_with_the_hole": 0.84, "correction_for_the_hole's_images_already_included_eV": 0.0}}, {"line": "Ti 2p3/2", "atom": "Ti4", "which_is": "surface Ti bonded to 5 N, and to O of the species", "atoms_like_it_with_itself": 2, "bond_lengths_ang": {"N": [2.11, 2.13, 2.16, 2.17, 2.26], "species O": [1.92]}, "height_over_the_clean_face's_outermost_heavy_atom_ang": 0.1, "binding_energy_eV": {"r²SCAN": 455.17, "RPBE": 455.13, "PBEsol": 455.11}, "shifts": [{"from": "the substrate's own line", "eV": {"r²SCAN": 0.44, "RPBE": 0.37, "PBEsol": 0.36}, "initial-state_part_in_r²SCAN_eV": 0.28, "final-state_part_in_r²SCAN_eV": 0.16}], "in_r²SCAN": {"bader_charge_without_and_with_the_hole_e": [1.9, 1.55], "correction_for_the_hole's_images_already_included_eV": 0.0}}, {"line": "N 1s", "atom": "N5", "which_is": "surface N bonded to 5 Ti, and to Mo of the species", "atoms_like_it_with_itself": 1, "bond_lengths_ang": {"Ti": [1.98, 2.15, 2.15, 2.17, 2.17], "species Mo": [2.02]}, "height_over_the_clean_face's_outermost_heavy_atom_ang": -0.1, "binding_energy_eV": {"r²SCAN": 397.86, "RPBE": 397.87, "PBEsol": 398.09}, "shifts": [{"from": "the substrate's own line", "eV": {"r²SCAN": 0.64, "RPBE": 0.65, "PBEsol": 0.66}, "initial-state_part_in_r²SCAN_eV": 0.65, "final-state_part_in_r²SCAN_eV": -0.01}], "in_r²SCAN": {"bader_charge_without_and_with_the_hole_e": [-1.72, -1.47], "correction_for_the_hole's_images_already_included_eV": 0.0}}, {"line": "Ti 2p3/2", "atom": "Ti6", "which_is": "surface Ti bonded to 5 N, and to Cl of the species", "atoms_like_it_with_itself": 2, "bond_lengths_ang": {"N": [2.08, 2.13, 2.14, 2.14, 2.15], "species Cl": [2.46]}, "height_over_the_clean_face's_outermost_heavy_atom_ang": 0.0, "binding_energy_eV": {"r²SCAN": 455.06, "RPBE": 455.03, "PBEsol": 455.03}, "shifts": [{"from": "the substrate's own line", "eV": {"r²SCAN": 0.33, "RPBE": 0.28, "PBEsol": 0.27}, "initial-state_part_in_r²SCAN_eV": 0.41, "final-state_part_in_r²SCAN_eV": -0.08}], "in_r²SCAN": {"bader_charge_without_and_with_the_hole_e": [1.86, 1.48], "correction_for_the_hole's_images_already_included_eV": 0.0}}], "agreement_of_the_functionals": {"shifts_whose_sign_they_agree_on": 6, "shifts_whose_sign_they_disagree_on": 0, "their_mean_span": "0.21 eV, or 6% of the shifts' mean size"}, "clean_face's_top_atoms'_binding_energies_in_r²SCAN_eV": ["N bonded to 5 Ti, 0.0 Å deep: 396.83", "Ti bonded to 5 N, 0.2 Å deep: 454.80", "N bonded to 6 Ti, 2.2 Å deep: 397.44", "Ti bonded to 6 N, 2.2 Å deep: 454.55"], "structure": {"about": "In Å, with z along the outward normal. The atoms with lines are numbered, and the rest of the species and the slab's nearest atoms follow.", "cell_ang": [[10.77, 0.0, 0.0], [0.0, 10.77, 0.0], [0.0, 0.0, 19.0]], "atoms": ["Mo1 0.00 0.00 0.00", "Cl2 0.63 -2.40 0.53", "O3 -1.78 -0.52 0.09", "Ti4 -0.16 1.94 -1.82", "N5 0.28 -0.18 -2.00", "Ti6 2.38 0.26 -1.92", "O -0.21 1.84 0.09", "Cl 2.46 0.35 0.53", "Ti -1.85 -0.60 -1.82", "Ti 0.25 -0.16 -3.97", "N 4.42 0.66 -2.01", "N -0.58 4.00 -1.99", "N 1.92 2.34 -2.02", "N 2.32 0.24 -4.06", "N 2.76 -1.84 -2.00", "Ti 0.68 -2.30 -1.92", "N -2.26 1.51 -2.04", "N -0.16 1.90 -4.08", "N 0.67 -2.24 -4.06", "Ti 4.81 -1.42 -2.11", "Ti 3.99 2.74 -2.11", "N -1.82 -0.58 -4.08", "Ti 1.50 4.39 -2.11", "Ti -2.65 3.57 -2.11", "Ti 4.38 0.66 -4.12", "N -1.42 -2.68 -2.02", "Ti 2.71 -1.81 -4.10", "N 6.86 -1.01 -1.99", "Ti 1.89 2.28 -4.12", "Ti -0.57 3.95 -4.12", "Ti -2.20 1.47 -4.13", "N 1.09 -4.34 -2.01"]}, "run_times": ["the ground state of a slab in VASP, in PBEsol and then RPBE and then r²SCAN (109 atoms): 1,917 s on 16 vCPUs (AMD EPYC).", "a core hole of a slab in VASP, in PBEsol and then RPBE and then r²SCAN, 6 runs (109 atoms): 2,333 to 3,745 s each on 16 vCPUs (AMD EPYC, Intel Xeon)."]}